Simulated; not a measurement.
{"fragment": "CC(C)CHCHCC", "formula": "C7H2", "face": "Ru(10-15)", "about": "Part of a network of reactions for the thermal atomic layer deposition of Ru on itself. The slab was cut from the crystal at rev-vdW-DF2's lattice (a = 2.711, c = 4.276 Å), and is 7.2 Å thick, with its lowest 50% of atoms held. It has narrow (0001) terraces, between steps of both close-packed sorts. In rev-vdW-DF2's tests of this slab with Cl, CO and an adatom, a finer k-mesh than the energies' moved an energy of adsorption by up to 0.01 eV (0.6%), a wider cell (where the site was the same) by 0.01 eV (0.6%), and more held layers by 0.13 eV (7.0%), where the percentages are of those energies' mean size.", "method": "Plane-wave PAW DFT. rev-vdW-DF2 made the structures and vibrations, from starts that learned potentials proposed, and r²SCAN+rVV10, optB88-vdW and RPBE are single points on those structures. optB88-vdW is close kin to rev-vdW-DF2, so their agreement shows little, and RPBE has no dispersion, so it binds large fragments too weakly. A star marks what is adsorbed. Each fragment is alone in its cell on a clean face, where a film that grows is crowded and rough. Energies are electronic, with no zero-point energy unless they say so. The slab is Ru80, with its lowest 40 atoms held, in a cell of 1.35 nm² by 22.5 Å, with a dipole correction. Its k-mesh is 2×2 shifted for structures and 3×3 for energies, which are extrapolated from a Gaussian smearing of 0.2 eV. Each energy had a search for lower electronic states. rev-vdW-DF2's also tested for a magnet, and the other methods have spin only where it found one. Free molecules and solids were relaxed in rev-vdW-DF2 too, in cells and meshes of their own, and each method has one cutoff for them and the slab. Atoms count as bonded within 1.22 times the sum of their covalent radii plus 0.1 Å, and hollows of different stacking aren't told apart. Wavenumbers are with the slab held still, so by the reduced mass the stretch of a bond to one of its atoms is too low, by up to about half where that atom is much the lighter.", "search": "The learned potential PET-MAD relaxed 112 starts, which were made by docking it at random sites. It then tried 96 changes to the lowest. Another learned potential relaxed 144 more starts. DFT relaxed 6 of the proposed structures.", "known_errors": ["Against 9 binding energies of H, O and small molecules on Ru, Rh and Ir, derived from measurements, the mean absolute error was 0.33 eV (29% of the mean size) in rev-vdW-DF2, 0.49 (43%) in r²SCAN+rVV10, 0.33 (29%) in optB88-vdW and 0.29 (25%) in RPBE. In rev-vdW-DF2, all of them were too strong. RPBE's error is mostly that of NH₃ and two alkanes, which it binds too weakly or not at all. In rev-vdW-DF2, 7 differences between them of over 0.2 eV (0.61 on average) were 25% off, and 100% had the right sign. So rev-vdW-DF2 missed our pass mark (0.2 eV and 25%, with differences under 50% off and 85% right in sign). Trends between faces are barely tested. No measured case had a halogen, a precursor or a large ligand, or was on Mo or a compound.", "A random 75 early fragments were searched again, about three times as hard and from another seed. In rev-vdW-DF2 that found a state over 0.1 eV lower (3% of a mean formation energy) in 6 of them, by at most 0.8 eV. The larger ones among them had had about 50 to 65 starts on PET-MAD, where later ones have 112."], "first_starts_that_became_something_else_on_PET-MAD": {"CCCHCHCCC*": 6, "cyclo[C(CHCHCC)CC]*": 5, "cyclo[C(C)CCCCHCH]*": 3, "[C]1[C][C]2[C][C]2[CH][CH]1*": 1, "others": 3}, "formation_energy_eV": {"reaction": "7 CH4(g) → CC(C)CHCHCC* + 13 H2(g)", "rev-vdW-DF2": 6.94, "r²SCAN+rVV10": 7.74, "optB88-vdW": 7.31, "RPBE": 9.56, "range": "2.62 eV, 33% of their mean size (0.80 eV without RPBE)", "signs": "agree"}, "in_rev-vdW-DF2": {"bonded": "C to 3 Ru (×2); C to 2 Ru (×2); C to 1 Ru (×2); C to 4 Ru", "bonds_to_the_slab_Å": {"C1–Ru(s)": [2.05, 2.06, 2.12], "C2–Ru(s)": [2.1, 2.14], "C3–Ru(s)": [2.28], "C5–Ru(s)": [2.2], "C7–Ru(s)": [2.31, 2.44], "C8–Ru(s)": [2.01, 2.13, 2.29, 2.38], "C9–Ru(s)": [1.98, 2.0, 2.18]}, "own_bonds_Å": {"C1–C2": 1.39, "C2–C3": 1.42, "C3–H4": 1.1, "C3–C5": 1.47, "C5–H6": 1.1, "C5–C7": 1.48, "C7–C8": 1.47, "C7–C9": 1.44}, "bader_charge_e": -1.84, "bader_charges_e": {"C1": -0.42, "C2": -0.32, "C3": -0.05, "H4": 0.06, "C5": -0.11, "H6": 0.06, "C7": -0.05, "C8": -0.52, "C9": -0.49}, "work_function_eV": {"clean": 4.87, "with_it": 4.65}, "d_band_centre_of_the_bonded_atoms_when_clean_eV": -1.47, "largest_move_of_a_slab_atom_Å": 0.14, "wavenumbers_cm-1": "209 246 295 315 327 374 402 412 430 447 487 523 538 589 704 744 809 834 933 1081 1105 1238 1272 1310 1478 3004 3020", "poses_and_their_eV_above_it_on_the_structures_mesh": [["C to 3 Ru (×2); C to 2 Ru (×2); C to 1 Ru (×2); C to 4 Ru", 0.0], ["C to 4 Ru (×2); C to 2 Ru (×2); C to 1 Ru (×2); C to 3 Ru", 0.0], ["C to 3 Ru (×2); C to 2 Ru (×2)", 0.76], ["C to 3 Ru (×3); C to 1 Ru; C to 2 Ru", 0.98]], "structure_Å": "C1 0.00 0.00 0.05; C2 0.81 -1.02 0.54; C3 1.44 -1.80 1.55; H4 1.65 -1.30 2.50; C5 1.74 -3.23 1.51; H6 2.27 -3.60 2.40; C7 0.96 -4.27 0.79; C8 1.67 -5.42 0.23; C9 -0.39 -4.14 0.31; Ru(s) 0.22 1.40 -1.44; Ru(s) 0.49 -1.36 -1.50; Ru(s) -1.91 -0.22 -0.65; Ru(s) 2.85 -1.09 -0.10; Ru(s) 3.16 -3.71 -0.11; Ru(s) 0.82 -4.03 -1.50; Ru(s) 1.08 -6.70 -1.37; Ru(s) 3.36 -6.46 -0.09; Ru(s) -1.35 -5.60 -0.66; Ru(s) -1.64 -2.93 -0.64"}, "run_times": ["a search for a fragment's poses with the learned potential PET-MAD (89 atoms): 640 s on 16 vCPUs (AMD EPYC).", "relaxations with a learned potential, and not DFT (89 atoms): 26 s on one shared H100.", "rev-vdW-DF2 relaxation of a slab, 7 runs (80 to 89 atoms): 45 to 472 s each on 16 vCPUs (AMD EPYC, Intel Xeon).", "rev-vdW-DF2 single point on a slab, with a search for lower electronic states, 4 runs (80 to 89 atoms): 29 to 967 s each on 16 vCPUs (AMD EPYC, Intel Xeon).", "r²SCAN+rVV10 single point on a slab, with a search for lower electronic states, 2 runs (80 to 89 atoms): 156 to 187 s each on 16 vCPUs (AMD EPYC).", "optB88-vdW single point on a slab, with a search for lower electronic states, 2 runs (80 to 89 atoms): 54 to 59 s each on 16 vCPUs (AMD EPYC).", "RPBE single point on a slab, with a search for lower electronic states, 2 runs (80 to 89 atoms): 37 to 167 s each on 16 vCPUs (AMD EPYC, Intel Xeon).", "rev-vdW-DF2 force constants of an adsorbate by finite differences in the DFT code, 2 runs (89 atoms): 1,826 to 1,835 s each on 16 vCPUs (Intel Xeon)."]}